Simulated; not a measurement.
{"film": "amorphous In–Ga–Zn oxide (In:Ga:Zn = 3:1:2)", "defect": "an oxygen vacancy", "method": "Plane-wave PAW DFT in VASP 6.6.1, with the potentials In_d, Ga_d_GW, Zn, O and H, at 450 eV, in a periodic amorphous cell of about 72 metal atoms, made self-consistent at the one k-point (¼, ¼, ¼). Each run begins with a rough one in PBEsol, which in a charged cell gives a BRMIX warning, as it starts from neutral atoms. Every run is a single point at a structure that r²SCAN relaxed in our DFT code, in a cell that a learned potential had quenched. A defect's structure is a minimum from a search about one site. It needn't be the lowest there, nor its charge the stable one. The cell has one defect for about 100 O, and a uniform background cancels any charge. Its O are matched to the perfect film's by the least movement, which also names any vacant site, and a distance from the defect is from the nearest of that site and its H. r²SCAN and LAK are meta-GGAs, and HSE06 is a screened hybrid. A shift is a core electron's binding energy, as XPS sees it, less its element's mean in the perfect cell. An initial-state shift has no hole, and is that of the depth of r²SCAN's 1s level, for the metals too. A shift with the hole comes from the cost in total energy of taking an electron from one atom's O 1s, In 3d, Ga 2p or Zn 2p shell and out of the cell, while the valence electrons relax, without spin, and the atoms and the other core electrons are held. That cost less the 1s level's depth is set against its mean over eight O, or two atoms of that metal, drawn at random from the perfect cell, and the difference is added to the initial-state shift. A defect's cell is aligned with the perfect one on the levels of the half of the atoms that lie furthest from the defect. The atoms described are any hydroxyl's O, the nearest metal to any H on metal and, where electrons are trapped, the nearby metal or pair of metals whose spheres gain most s electrons in r²SCAN. Beside an H, those must also match the metals that hold the electrons in our DFT code. If that leaves no O or no metal, the most changed one is added, which is that within 4 Å whose 1s level the defect moves most, up or down. In, Ga and Zn count as bonded to O within 2.65, 2.35 and 2.5 Å, and to H within 2.45, 2.2 and 2.25, and H to O within 1.3.", "film's_making": "The film is modelled by 7 cubic, periodic and stoichiometric cells of 168 atoms, with no surface and no hydrogen of their own. A learned potential cooled each from a melt, at 10 K/ps from 1,900 to 700 K, at no pressure. 1 more of this film's cells was dropped for beginning to crystallise. r²SCAN relaxed the cells to zero pressure, though a cube keeps a shear stress of about 1 GPa, and aged them: it put a vacancy (neutral, and +2) or a proton at each O, or a hydride beside each metal atom, relaxed, undid that and relaxed again, and kept any form that was over 0.04 eV lower with no O–O or metal–metal bond. A wider search can still find lower ones. A sputtered or ALD film isn't made so, and its structure may differ.", "known_errors": "An initial-state shift can have the wrong sign beside a defect: in our first 450 or so defects, r²SCAN's hole added 0.4 to 1.0 eV at a hydroxyl, and took 0.3 to 1.0 eV from a metal with trapped electrons, 0.2 ± 0.1 from a hydride's metal and 0.1 ± 0.2 from an O beside a vacancy. Beside a charged defect that was alone, with no free carriers, the shifts would be roughly 0.2 eV higher for each positive charge and lower for each negative one, which can be 100% of them, and that isn't added. The few drawn atoms leave the zero of the shifts with a hole unsure by about 0.04 eV, or 8% of a shift of 0.5 eV. In five defects' cells, a cutoff of 600 eV or four k-points moved r²SCAN's shifts by at most 0.01 eV, or 2% of their mean size. Between gases, such shifts were within about 5% of those of PySCF with all electrons, though each metal had only two or three gases. No larger cell was tried, and no second code has repeated a film.", "lab_check": "Against hydroxyls' measured O 1s shifts in eight crystalline hydroxides and oxyhydroxides, r²SCAN's were 14% (0.16 eV) off on average, mostly too small, which passes our bar of 25%. LAK's and HSE06's were 12% off. In amorphous InGaZnO₄, ZnGa₂O₄ and ZnAl₂O₄, seven separations of O 1s from a metal's line, less the same in that metal's own oxide, were 92% (0.23 eV) off in r²SCAN, which misses that bar, though the sources themselves scatter by 0.1 to 0.3 eV. The shifts of metal–metal bonds in GaSe and InSe had the right sign and were 33% too small, but are too few for a test. No shift at a vacancy or a hydride was checked.", "series": "XPS shifts: oxygen vacancies in amorphous In–Ga–Zn oxide (In:Ga:Zn = 3:1:2)", "cell": {"name": "cell 5, site 82", "atoms_with_no_defect": "In36 Ga12 Zn24 O96", "side_Å": 13.01, "film's_density_g/cm³": 6.19}, "charge": "+2", "metals_about_the_vacant_site_in_the_perfect_film": "In3Zn", "atoms_within_4_Å_of_the_defect_or_described_below,_by_their_numbers_in_this_cell,_xyz_in_Å": "the vacant site: 0.00 0.00 0.00; O 155: 1.17 0.06 -1.75; In 1: 1.57 0.22 1.74; In 13: -1.94 0.46 1.27; In 18: 0.45 2.06 -1.19; O 133: -0.25 1.03 2.25; O 121: -1.39 -1.61 1.40; O 109: -1.64 2.25 -0.23; O 124: 1.92 2.09 0.37; Zn 50: -0.83 -2.78 -0.01; O 134: 1.75 -2.43 0.43; O 145: -0.92 1.41 -2.62; O 150: -3.19 -0.07 -0.39; In 33: 2.69 -1.29 -1.25; O 95: 3.30 -0.16 0.53; In 6: -0.22 -0.48 -3.34; Zn 53: -2.68 1.13 -1.80; O 75: -0.02 -3.14 -1.85; O 115: -1.93 -1.59 -2.95", "atoms": [{"line": "O 1s of atom 109", "is": "the most changed O within 4 Å", "neighbours_(and_how_many_O_each_metal_has)": "Ga at 1.87 Å (4 O), Zn at 2.19 Å (4 O), In at 2.31 Å (5 O), In at 2.35 Å (5 O)", "from_the_defect_Å": 2.79, "in_the_perfect_film": "Ga at 1.81 Å (4 O), Zn at 2.00 Å (4 O), In at 2.22 Å (6 O)", "moved_from_there_Å": 0.36, "initial-state_shift_in_r²SCAN_eV": 0.48, "of_which_the_change_from_the_perfect_film_eV": 0.82, "shift_with_the_hole_eV": {"r²SCAN": 0.27, "LAK": 0.29, "HSE06": 0.3}}, {"line": "In 3d of atom 13", "is": "the most changed metal within 4 Å", "neighbours": "O at 2.03, 2.14, 2.15, 2.15 and 2.35 Å; nearest metal Zn at 3.01 Å", "from_the_defect_Å": 2.36, "in_the_perfect_film": "O at 2.07, 2.19, 2.22, 2.23, 2.25 and 2.25 Å; nearest metal Zn at 3.05 Å", "moved_from_there_Å": 0.16, "initial-state_shift_in_r²SCAN_eV": 0.46, "of_which_the_change_from_the_perfect_film_eV": 0.74, "shift_with_the_hole_eV": {"r²SCAN": 0.44, "LAK": 0.44, "HSE06": 0.49}}], "other_atoms_within_4_Å": {"columns": "the atom (and its neighbours), its distance from the defect in Å, its initial-state shift in r²SCAN, and the change in that from the perfect film, in eV", "rows": ["O 155 (In3) 2.10 -0.09 0.17", "In 1 (5 O, was 6 O) 2.35 0.38 0.46", "In 18 (5 O) 2.42 0.56 0.36", "O 133 (In3) 2.48 0.02 0.73", "O 121 (InGaZn) 2.55 0.23 0.21", "O 124 (In2GaZn) 2.86 0.75 0.24", "Zn 50 (4 O) 2.90 0.28 -0.08", "O 134 (In2Ga, was In2GaZn) 3.02 -0.30 -0.33", "O 145 (In3Zn) 3.12 0.04 -0.06", "O 150 (In2Zn2) 3.21 0.58 0.47", "In 33 (5 O) 3.24 0.04 -0.10", "O 95 (In3Ga) 3.35 0.56 0.10", "In 6 (5 O) 3.38 -0.10 0.04", "Zn 53 (4 O) 3.42 0.51 0.45", "O 75 (In3Zn) 3.65 -0.31 -0.26", "O 115 (In3) 3.87 -0.25 0.01"]}, "initial-state_shifts_in_r²SCAN_of_the_cell's_95_O": {"mean_change_from_the_perfect_film_of_the_11_within_4_Å_eV": 0.19, "greatest_eV": {"here": 0.78, "at_the_same_sites_in_the_perfect_film": 0.76}, "number_over_+0.8_eV": {"here": 0, "at_the_same_sites_in_the_perfect_film": 0}}, "rough_addition_to_the_shifts_beside_the_defect_if_it_were_alone,_with_no_background_or_free_carriers,_as_a_point_charge_in_the_film's_calculated_static_permittivity_eV": 0.37, "mean_seconds_for_one_hole_on_16_vCPUs,_with_the_last_two_starting_from_r²SCAN's_orbitals": {"the start in PBEsol": 284, "r²SCAN": 472, "LAK": 537, "HSE06": 2979}, "run_times": ["r²SCAN ground state, with core levels and field gradients, in VASP, 2 runs (167 to 168 atoms): 620 to 627 s each on 16 vCPUs (AMD EPYC).", "single points with a core hole in r²SCAN, then LAK, then HSE06, in VASP, 2 runs (167 atoms): 3,497 to 5,051 s each on 16 vCPUs (AMD EPYC, Intel Xeon).", "LAK ground state, with core levels and field gradients, in VASP (167 atoms): 960 s on 16 vCPUs (AMD EPYC).", "HSE06 ground state, with core levels and field gradients, in VASP (167 atoms): 3,736 s on 16 vCPUs (AMD EPYC)."]}